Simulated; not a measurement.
{"formula": "LaNb2Ir2", "space_group": "I4/mmm", "property": "plasma frequency and Fermi velocity", "method": {"name": "r²SCAN", "program": "The DFT code and BoltzTraP2 26.3.1", "known_error": "In our tests on 28 metals, its plasma frequencies missed the measured ones by 13% in the median and were mostly too high, most of all in the magnets Fe and FeSn, at 1.7 and 2.6 times the measured."}, "notes": ["BoltzTraP2 interpolated the bands from 180 irreducible k-points. The sums over the Fermi surface are at 300 K, without spin–orbit coupling. The plasma frequency is Drude's, unscreened. All electrons are taken to have one mean free path λ, which isn't calculated. Correlations that make electrons heavier are left out."], "structure": {"cell": {"a": 4.486, "c": 10.569}, "sites": [["La", "2a", 0, 0, 0], ["Nb", "4d", 0, 0.5, 0.25], ["Ir", "4e", 0, 0, 0.3714]], "relaxed_in": "r²SCAN", "starting_structure": "a calculated one from the Alexandria database"}, "values": {"plasma_frequency_eV": 4.61, "rms_fermi_velocity_1e5_m_per_s": 5.4, "resistivity_times_mean_free_path_1e-16_ohm_m2": 12.7, "lowest_plasma_frequency_eV": 3.59, "highest_plasma_frequency_eV": 5.04, "resistivity_times_mean_free_path_along_best_axis_1e-16_ohm_m2": 10.7, "resistivity_times_mean_free_path_along_worst_axis_1e-16_ohm_m2": 20.6}, "ground_state": {"method": "r²SCAN", "program": "dft", "energy_above_hull_meV_per_atom": 1, "magnetic_order": "none"}, "notes_on_the_results": {"notes": ["The plasma frequency is 5.04 eV in the ab plane and 3.59 along c, with a root mean square of 4.61. On their own k-mesh, these sums have 0.59 states per eV and atom at the Fermi level.", "The resistivity times λ is 10.7 × 10⁻¹⁶ Ω m² in the ab plane and 20.6 along c, with a harmonic mean of 12.7."]}, "run_times": {"this_property": ["r²SCAN single point with band energies, 3 runs (5 atoms, 400 k-points): from 10 s (bands at 89 k-points) to 24 s (bands at 320 k-points) on 4 vCPUs (AMD EPYC), summing to 50 s.", "BoltzTraP2, band interpolation and Boltzmann transport, 2 runs (5 atoms, 4 bands): 4 s (89 irreducible k-points) and 4 s (180 irreducible k-points) on 4 vCPUs (AMD EPYC).", "Together these used 3.9 vCPU-minutes."]}}